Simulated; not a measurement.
{"formula": "La2Pd3Al9", "space_group": "C2/c", "property": "orbital make-up of the electronic states", "method": {"name": "r²SCAN, with Löwdin's projections of the states", "program": "our DFT code", "known_error": "In our tests on 61 crystals, our DFT code and VASP agreed within 0.05 eV on a centre and 1 point on a share nine times in ten, but another choice of orbitals often changes a share by 10 to 60% of itself, and typically moves a centre by 0.1 eV, or by 0.3 for an early metal's d and 0.7 for a metal's p."}, "notes": ["Our DFT code projects the states on free atoms' orbitals, made orthogonal by Löwdin's method, and our own script averages over energy, so counts and shares are approximate.", "A shell's centre is the mean energy of the middle 80% of its filled states, over all its element's atoms, and its marks are the means around their 10% and 90% points. Its count includes its share of the bonds, so a formally empty shell has one too.", "Energies are from the Fermi level, and states are counted down to −12 eV, or −17 for La 5d and Al 3p. A shell may have gaps between its marks, so its centre is a mean and needn't be a level. Weight in a distant band can pull a mark far out, and the centre too.", "Densities of states are of both spins, and are converged to about 5%, except beside narrow peaks and in dips. Those at the Fermi level are averaged over about 0.1 eV, so beside a steep edge they take in its tail.", "The rest of the states lies in shells that aren't named, such as most elements' outer s, or in no orbital, as between the atoms. Most metals' empty p shells aren't projected on, so their neighbours' counts and shares take in part of that weight.", "The d shell of La is wide enough to take in part of the neighbours' states, so its weight in the filled states and at the Fermi level can be too high.", "The f shell of La is empty in the free atom, so its count is mixed in from other states, and its weight in the filled states and at the Fermi level depends much on the projection."], "structure": {"cell": {"a": 13.483, "b": 7.732, "c": 10.634, "beta": 114.77}, "sites": [["La", "8f", 0.1692, 0.0844, 0.2504], ["Pd", "4c", 0.25, 0.25, 0], ["Pd", "8f", 0.085, 0.2434, 0.5002], ["Al", "4e", 0, 0.3775, 0.25], ["Al", "8f", 0.0594, 0.0889, 0.9277], ["Al", "8f", 0.0978, 0.4164, 0.0469], ["Al", "8f", 0.1006, 0.3192, 0.7473], ["Al", "8f", 0.2226, 0.4201, 0.4294]], "relaxed_in": "r²SCAN", "starting_structure": "a calculated one from the Alexandria database"}, "values": {"filled_shells": {"La 5d": {"electrons_per_atom": 2.7, "centre_eV": -2.84, "lower_mark_eV": -6.6, "upper_mark_eV": -0.7}, "La 4f": {"electrons_per_atom": 0.1, "centre_eV": -2.4, "lower_mark_eV": -5.5, "upper_mark_eV": -0.4}, "Pd 4d": {"electrons_per_atom": 9.2, "centre_eV": -4.64, "lower_mark_eV": -6.0, "upper_mark_eV": -3.2}, "Al 3p": {"electrons_per_atom": 2.0, "centre_eV": -3.91, "lower_mark_eV": -7.9, "upper_mark_eV": -1.3}}, "states_at_the_fermi_level_per_eV_per_atom": 0.39, "mean_states_per_eV_per_atom_in_ranges_from_the_fermi_level": {"−1.5 to 0 eV": 0.23, "−0.3 to 0 eV": 0.24, "0 to 0.3 eV": 0.5, "0 to 1.5 eV": 0.58}, "shares_at_the_fermi_level_percent": {"La 5d": 36, "Al 3p": 33, "Pd 4d": 14, "La 4f": 3, "the rest": 13}, "states_at_the_fermi_level_per_eV_per_atom_of_its_element": {"La 5d": 1.0, "La 4f": 0.083, "Pd 4d": 0.25, "Al 3p": 0.2}}, "ground_state": {"method": "r²SCAN", "program": "our DFT code", "energy_above_hull_meV_per_atom": 21, "magnetic_order": "none"}, "notes_on_the_results": {"notes": ["Within 1.5 eV of the Fermi level the density of states, per eV and atom and averaged over about 0.1 eV, is highest (0.70) at the upper end of that range. Within 1.5 eV of the Fermi level it is lowest (0.063) at −0.55 eV."]}, "run_times": {"this_property": ["Our DFT code, r²SCAN single point with density of states (28 atoms, 144 k-points, 847-point k-mesh for the density of states): 2.1 min on 16 vCPUs (AMD EPYC)."]}}